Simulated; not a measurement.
{"material": "amorphous SiO₂/largely crystalline HfO₂ with an oxide layer of 50% La and 50% Th", "family": "dipole layers between amorphous silica and largely crystalline hafnia", "design": {"dopant": "Th", "codopant": "La", "share": 50}, "added_cations_1e14_per_cm2": {"La": 3.63, "Th": 3.63}, "method": "Learned potentials made this structure. NEP89 quenched the two films, and PET-MAD relaxed them, and then, with every mass set to 25 u, melted the middle of the stack at 5000 K, held it at 3200 K for 4.5 ps, cooled it to 1400 K in 9 ps and then to 100 K, and relaxed it. r²SCAN at 500 eV (PAW, Γ point, dipole correction) then relaxed it for up to 12 steps, towards 0.12 eV/Å. Atoms tagged 0 stayed where the potentials put them, and those tagged 2 moved as one body. The undoped stacks' and crystalline oxides' values were calculated beforehand in the DFT code, with the same PAW files. A threshold shift is the vacuum step of a blank, which is the same stack with a layer of HfO₂, less this stack's.", "check_against_measurements": "This method missed its check: for six elements, differences between mean shifts were 0.32 V off, where 0.25 was allowed and predicting no change gives 0.44. That supports a large change's direction, and not its size. The other quantities are unchecked. No measured shift was compared for Th.", "limits": "There is no silicon channel, gate metal or fixed charge, and the layer was put at the interface by hand. The potentials have no explicit long-range electrostatics. PET-MAD's energies favour large dipoles more than r²SCAN's do, so it probably exaggerates differences between layers. The slab's free faces can set its gap. The melt's height is fixed by an assumed volume for each oxide, which the added thickness mostly repeats.", "note": "This is one small glass. Its step scatters from glass to glass by 0.6 to 1.2 V, depending on the layer, so only the mean of many is a prediction. A state's shares are as the DFT code divides it among the atoms, and another division would give other shares.", "zero_of_the_shifts": "The blank only adds HfO₂ to HfO₂, which should shift nothing, yet its vacuum step lies 0.26 ± 0.05 V from that of the stack with no layer, for an unknown cause. So the zero of these shifts is unsure by about that much, and those from the blank were mostly more negative than the measured ones.", "threshold_shift_of_all_cells_V": {"mean": -0.472, "standard_error": 0.069, "cells": 128, "mean_from_the_stack_with_no_layer": -0.207}, "r2SCAN": {"vacuum_step_hafnia_less_silica_eV": -1.767, "slab_gap_eV": 4.025, "highest_filled_state_shares": {"O": 0.89, "Si": 0.01, "Hf": 0.0, "Th": 0.03, "La": 0.07}, "lowest_empty_state_shares": {"O": 0.4, "Si": 0.0, "Hf": 0.6, "Th": 0.0, "La": 0.0}, "threshold_shift_V": 0.352, "largest_force_left_eV_per_angstrom": 0.043, "dopants": {"La": {"effective_coordination_number": 6.04, "oxygen_bond_angstrom": 2.445, "share_of_its_oxygens_on_Si": 0.48, "share_of_its_oxygens_on_Hf": 0.48}, "Th": {"effective_coordination_number": 5.59, "oxygen_bond_angstrom": 2.323, "share_of_its_oxygens_on_Si": 0.38, "share_of_its_oxygens_on_Hf": 0.54}}, "Si_O_Si_bridges": 41, "oxygens_on_one_Si": 14, "O_O_bonds": 0}, "structure_from_the_learned_potentials": {"cell_angstrom": [10.5, 10.5, 29.0], "elements": "O O O O O Si Si O Si Si Si O Si Si O O O Si O Si Si O O Si Si Si O O O O O Si O O O O O O O O Si O O O Si O O O O O O O O Si O O O Si Si O Si Si Si O Si O Si O O O O O Hf O O O Hf O Hf O O O O O O O Hf O O O Hf Hf O O O O Hf O O O O O O Hf Hf O Hf O Hf O O Hf O O Hf Hf O O Hf O Hf O Hf O Hf O Hf O O Hf O Hf O O Hf O O O O O O O Hf Hf O Th O O La O O Th O La O Th O La O O O O O O La Th", "tags": "1010110000001111001011010011000100110011101000010101110010110100101101102112222212121122122122212121111111122221112221122112111222121212212112111111111111111111111111", "positions_angstrom": [[0.41, 8.405, 11.427], [6.463, 9.793, 5.021], [5.4, 6.01, 12.611], [7.145, 3.904, 5.402], [1.327, 6.108, 12.763], [9.369, 0.766, 8.791], [5.062, 9.721, 5.859], [4.737, 3.018, 5.945], [2.286, 0.317, 5.938], [1.471, 7.931, 7.207], [6.609, 5.971, 8.294], [3.157, 4.156, 7.675], [0.672, 5.032, 13.768], [8.793, 4.298, 11.729], [1.186, 8.088, 8.801], [9.951, 4.266, 12.894], [5.326, 6.929, 7.919], [5.747, 4.28, 6.136], [0.245, 5.837, 15.094], [3.699, 2.698, 7.134], [0.774, 9.066, 10.027], [4.992, 3.322, 10.804], [3.79, 0.089, 5.302], [1.829, 0.063, 16.281], [8.681, 3.822, 5.97], [6.807, 9.943, 8.288], [1.594, 3.69, 13.984], [2.778, 10.231, 12.856], [4.597, 8.189, 5.749], [6.177, 4.528, 7.687], [0.676, 4.201, 8.314], [4.078, 2.35, 9.899], [8.748, 3.639, 7.589], [8.982, 10.395, 5.082], [2.123, 9.99, 10.268], [6.578, 6.01, 9.947], [1.889, 9.407, 6.65], [8.011, 6.479, 7.573], [9.815, 2.147, 9.508], [7.721, 0.696, 8.808], [2.174, 4.309, 8.976], [4.516, 2.015, 8.353], [7.547, 1.592, 14.381], [9.978, 0.842, 7.298], [9.97, 1.032, 5.682], [5.452, 10.163, 7.398], [8.366, 7.775, 5.259], [2.538, 2.92, 9.882], [2.732, 6.909, 6.955], [4.122, 1.022, 10.889], [0.962, 0.732, 5.074], [6.82, 10.487, 11.754], [7.262, 10.342, 16.549], [3.32, 10.151, 11.299], [9.45, 2.54, 5.322], [2.49, 1.681, 6.812], [6.834, 7.94, 11.843], [7.912, 9.303, 5.6], [6.137, 9.204, 11.096], [6.438, 9.028, 9.532], [9.066, 6.73, 6.314], [6.638, 6.342, 11.554], [4.341, 6.862, 6.61], [4.889, 5.607, 5.705], [3.827, 9.803, 14.098], [9.337, 5.275, 5.632], [9.75, 3.647, 8.884], [5.229, 0.017, 13.854], [0.046, 7.358, 6.644], [2.51, 5.468, 9.994], [9.295, 4.517, 10.188], [7.828, 9.237, 7.234], [9.625, 9.356, 22.439], [5.167, 5.488, 16.327], [1.664, 2.37, 19.426], [0.238, 0.606, 22.16], [6.957, 7.605, 23.53], [5.805, 2.356, 23.969], [4.366, 2.354, 22.45], [2.997, 9.347, 23.912], [3.368, 5.537, 14.532], [0.553, 5.856, 23.975], [4.513, 9.047, 11.275], [5.806, 5.859, 23.969], [9.34, 2.414, 16.246], [6.5, 4.285, 19.146], [6.958, 4.106, 23.535], [2.996, 5.85, 23.923], [7.115, 9.55, 19.462], [0.239, 4.104, 22.163], [9.622, 2.356, 22.442], [2.796, 7.56, 19.77], [2.96, 0.604, 21.964], [5.486, 4.104, 22.154], [2.997, 2.346, 23.928], [5.614, 2.598, 16.621], [9.624, 5.856, 22.438], [7.307, 1.844, 18.633], [0.554, 2.353, 23.979], [1.647, 9.385, 20.054], [4.166, 2.341, 20.339], [1.33, 1.567, 15.902], [9.684, 3.982, 18.309], [2.674, 4.078, 19.878], [8.384, 4.071, 19.794], [1.632, 5.712, 19.703], [0.38, 9.286, 18.461], [5.487, 7.602, 22.144], [4.368, 5.852, 22.449], [2.963, 7.592, 21.964], [8.244, 2.36, 23.907], [8.228, 7.75, 19.76], [3.706, 8.19, 14.121], [4.138, 7.482, 18.189], [1.706, 7.601, 23.549], [1.704, 4.101, 23.555], [8.213, 4.106, 21.95], [5.967, 8.113, 15.659], [4.961, 6.697, 14.633], [8.213, 0.61, 21.95], [6.954, 0.606, 23.533], [9.07, 5.894, 20.257], [2.992, 0.468, 19.782], [8.244, 9.356, 23.9], [0.398, 2.438, 17.686], [4.142, 9.3, 20.261], [8.452, 0.581, 19.791], [2.961, 4.094, 21.971], [0.554, 9.354, 23.976], [4.37, 9.352, 22.441], [8.016, 2.917, 11.975], [1.706, 0.602, 23.551], [0.731, 9.395, 16.133], [0.241, 7.606, 22.155], [5.373, 2.502, 18.645], [5.806, 9.356, 23.963], [8.245, 5.86, 23.902], [6.732, 7.073, 18.62], [8.215, 7.604, 21.948], [9.524, 9.349, 20.299], [4.175, 5.831, 20.246], [5.484, 0.606, 22.148], [7.456, 1.758, 16.361], [5.221, 5.771, 18.343], [8.974, 7.779, 14.035], [0.432, 8.244, 13.654], [7.914, 5.582, 12.134], [9.273, 2.366, 20.405], [10.067, 1.953, 14.028], [9.877, 0.637, 18.363], [9.884, 10.313, 13.675], [3.455, 3.667, 15.66], [10.038, 10.027, 9.56], [3.269, 4.831, 12.068], [1.602, 7.728, 18.133], [6.027, 1.986, 12.586], [1.59, 3.96, 17.079], [7.575, 9.482, 14.192], [4.469, 3.104, 13.724], [3.252, 10.335, 15.54], [4.555, 0.661, 18.397], [2.014, 0.172, 17.907], [3.972, 4.011, 18.268], [9.422, 7.865, 18.181], [0.299, 5.953, 17.456], [5.664, 9.159, 17.739]]}, "structure_after_r2SCAN": {"cell_angstrom": [10.5, 10.5, 29.0], "elements": "O O O O O Si Si O Si Si Si O Si Si O O O Si O Si Si O O Si Si Si O O O O O Si O O O O O O O O Si O O O Si O O O O O O O O Si O O O Si Si O Si Si Si O Si O Si O O O O O Hf O O O Hf O Hf O O O O O O O Hf O O O Hf Hf O O O O Hf O O O O O O Hf Hf O Hf O Hf O O Hf O O Hf Hf O O Hf O Hf O Hf O Hf O Hf O O Hf O Hf O O Hf O O O O O O O Hf Hf O Th O O La O O Th O La O Th O La O O O O O O La Th", "tags": "1010110000001111001011010011000100110011101000010101110010110100101101102112222212121122122122212121111111122221112221122112111222121212212112111111111111111111111111", "positions_angstrom": [[0.46, 8.358, 11.356], [6.463, 9.793, 5.021], [5.448, 5.848, 12.528], [7.145, 3.904, 5.402], [1.302, 5.971, 12.618], [9.347, 0.768, 8.782], [5.062, 9.721, 5.859], [4.737, 3.018, 5.945], [2.286, 0.317, 5.938], [1.471, 7.931, 7.207], [6.609, 5.971, 8.294], [3.157, 4.156, 7.675], [0.691, 4.877, 13.622], [8.794, 4.288, 11.645], [1.187, 8.098, 8.785], [9.948, 4.133, 12.791], [5.326, 6.929, 7.919], [5.747, 4.28, 6.136], [0.272, 5.64, 14.963], [3.699, 2.698, 7.134], [0.75, 9.082, 9.983], [5.038, 3.317, 10.728], [3.79, 0.089, 5.302], [1.96, -0.098, 16.027], [8.681, 3.822, 5.97], [6.807, 9.943, 8.288], [1.64, 3.552, 13.774], [2.78, 10.161, 12.764], [4.597, 8.189, 5.749], [6.177, 4.528, 7.687], [0.676, 4.201, 8.314], [4.072, 2.366, 9.877], [8.748, 3.639, 7.589], [8.982, 10.395, 5.082], [2.055, 10.078, 10.195], [6.6, 5.974, 9.929], [1.889, 9.407, 6.65], [8.011, 6.479, 7.573], [9.822, 2.146, 9.488], [7.697, 0.716, 8.792], [2.169, 4.343, 8.95], [4.516, 2.015, 8.353], [7.646, 1.441, 14.132], [9.978, 0.842, 7.298], [9.97, 1.032, 5.682], [5.452, 10.163, 7.398], [8.366, 7.775, 5.259], [2.544, 2.976, 9.897], [2.732, 6.909, 6.955], [4.084, 1.039, 10.856], [0.962, 0.732, 5.074], [6.823, 10.437, 11.574], [7.348, 10.188, 16.314], [3.284, 10.155, 11.195], [9.45, 2.54, 5.322], [2.49, 1.681, 6.812], [6.728, 7.895, 11.823], [7.912, 9.303, 5.6], [6.094, 9.148, 10.992], [6.495, 8.922, 9.461], [9.066, 6.73, 6.314], [6.667, 6.288, 11.518], [4.341, 6.862, 6.61], [4.889, 5.607, 5.705], [3.9, 9.628, 13.902], [9.337, 5.275, 5.632], [9.756, 3.646, 8.862], [5.272, -0.121, 13.64], [0.046, 7.358, 6.644], [2.517, 5.533, 9.914], [9.314, 4.558, 10.128], [7.828, 9.237, 7.234], [9.733, 9.124, 22.094], [5.315, 5.26, 16.056], [1.752, 2.12, 19.197], [0.346, 0.374, 21.815], [7.064, 7.374, 23.185], [5.913, 2.124, 23.624], [4.474, 2.122, 22.105], [3.105, 9.115, 23.567], [3.34, 5.451, 14.434], [0.661, 5.624, 23.63], [4.463, 9.043, 11.074], [5.914, 5.627, 23.624], [9.499, 2.18, 15.941], [6.591, 4.091, 18.847], [7.065, 3.874, 23.19], [3.104, 5.619, 23.578], [7.22, 9.334, 19.184], [0.346, 3.872, 21.818], [9.73, 2.124, 22.097], [2.89, 7.344, 19.438], [3.068, 0.372, 21.619], [5.594, 3.872, 21.809], [3.105, 2.114, 23.583], [5.74, 2.401, 16.324], [9.732, 5.624, 22.093], [7.42, 1.686, 18.376], [0.661, 2.121, 23.634], [1.756, 9.166, 19.742], [4.272, 2.14, 20.017], [1.522, 1.411, 15.61], [9.732, 3.705, 17.983], [2.76, 3.851, 19.525], [8.463, 3.813, 19.471], [1.736, 5.51, 19.428], [0.475, 9.073, 18.156], [5.595, 7.37, 21.799], [4.476, 5.62, 22.104], [3.071, 7.36, 21.619], [8.352, 2.128, 23.562], [8.325, 7.532, 19.42], [3.75, 8.028, 13.832], [4.217, 7.259, 17.865], [1.813, 7.369, 23.204], [1.812, 3.869, 23.21], [8.321, 3.874, 21.605], [5.967, 7.992, 15.433], [4.982, 6.533, 14.472], [8.321, 0.378, 21.605], [7.062, 0.375, 23.188], [9.174, 5.657, 19.875], [3.086, 0.274, 19.473], [8.352, 9.125, 23.555], [0.499, 2.198, 17.412], [4.26, 9.083, 19.916], [8.554, 0.353, 19.464], [3.069, 3.862, 21.626], [0.662, 9.122, 23.632], [4.478, 9.12, 22.096], [7.97, 2.932, 11.793], [1.814, 0.37, 23.206], [0.854, 9.25, 15.858], [0.349, 7.375, 21.81], [5.48, 2.307, 18.327], [5.914, 9.124, 23.618], [8.353, 5.628, 23.557], [6.82, 6.886, 18.297], [8.323, 7.372, 21.603], [9.645, 9.121, 19.966], [4.28, 5.607, 19.928], [5.592, 0.374, 21.803], [7.589, 1.586, 16.096], [5.336, 5.571, 18.054], [9.007, 7.611, 13.93], [0.482, 8.082, 13.553], [7.986, 5.606, 12.097], [9.4, 2.127, 20.078], [10.177, 1.758, 13.736], [9.946, 0.41, 18.025], [9.91, 10.127, 13.497], [3.518, 3.499, 15.453], [9.979, 10.012, 9.554], [3.278, 4.78, 11.941], [1.675, 7.513, 17.816], [6.066, 1.915, 12.449], [1.705, 3.75, 16.966], [7.631, 9.319, 13.981], [4.468, 3.019, 13.528], [3.412, 10.077, 15.404], [4.616, 0.486, 18.077], [2.062, 0.024, 17.647], [4.092, 3.802, 17.957], [9.496, 7.688, 17.838], [0.322, 5.716, 17.276], [5.721, 8.984, 17.48]]}, "run_times": ["melt and quench of 2 cells with the learned potential PET-MAD, 64 runs (166 atoms): 2,621 to 6,286 s each on 4 vCPUs (AMD EPYC, Intel Xeon).", "r²SCAN relaxation, 128 runs (166 atoms): 142 to 2,035 s each on 16 vCPUs (AMD EPYC, Intel Xeon).", "HSE06 single point, 4 runs (166 atoms): 445 to 639 s each on 16 vCPUs (AMD EPYC)."]}